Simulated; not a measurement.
{"formula": "La6MnTe2", "space_group": "P-62m", "property": "Bader charges", "method": {"name": "r²SCAN+rVV10, with Bader's analysis of the density", "program": "our DFT code", "known_error": "In our tests on over 100 crystals, our DFT code's and VASP's mean charges of an element differed by 0.01 e in the median, and by about 0.3 e at most, in perchlorates, where our DFT code's match a calculation with all the electrons."}, "notes": ["Sites are numbered by element in the order of the structure's list, and are given only where an element's atoms differ by 0.05 e or more.", "A Bader charge is not an oxidation state: in a salt it's usually smaller, and in an alloy it also counts how the atoms share the space.", "Our own script averages the atoms' charges, and gives any maximum of the density on a bond between two like atoms of a non-metal or metalloid to those atoms.", "Electrons between the atoms, as in an electride, count as an atom's unless the density has a maximum there.", "The values leave out spin–orbit coupling.", "The remaining notes are on the crystal's structure and ground state.", "r²SCAN+rVV10 can give a metal moments that are too large, or that the real one lacks, and can choose the wrong order."], "structure": {"cell": {"a": 8.753, "c": 4.321}, "sites": [["La", "3f", 0.4154, 0, 0], ["La", "3g", 0.753, 0, 0.5], ["Mn", "1a", 0, 0, 0], ["Te", "2d", "1/3", "2/3", 0.5]], "relaxed_in": "r²SCAN+rVV10", "starting_structure": "a calculated one from the Alexandria database"}, "values": {"mean_charges_e": {"La": 0.77, "Mn": -1.49, "Te": -1.56}, "charges_of_unlike_sites_e": {"La1": 0.87, "La2": 0.67}, "mean_basin_volumes_Å3": {"La": 29.7, "Mn": 30.4, "Te": 39.0}}, "ground_state": {"method": "r²SCAN+rVV10", "program": "our DFT code", "energy_above_hull_meV_per_atom": 41, "magnetic_order": "ferrimagnetic"}, "run_times": {"this_property": ["Our DFT code, r²SCAN+rVV10 single point with Bader charges (9 atoms, 432 k-points, spin-polarised): 75 s on 16 vCPUs (AMD EPYC)."]}}